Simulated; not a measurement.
{"fragment": "CCHCHCHCCHCHC", "formula": "C8H5", "face": "Rh(111)", "about": "Part of a network of reactions for the thermal atomic layer deposition of Rh on itself. The slab was cut from the crystal at rev-vdW-DF2's lattice (a = 3.811 Å), and is 6.6 Å thick, with its lowest 50% of atoms held. In rev-vdW-DF2's tests of this slab with Cl, CO and an adatom, a finer k-mesh than the energies' moved an energy of adsorption by up to 0.01 eV (0.6%), a wider cell (where the site was the same) by 0.04 eV (2.1%), and more held layers by 0.06 eV (3.0%), where the percentages are of those energies' mean size. The clean slab has no moment in rev-vdW-DF2, but r²SCAN+rVV10 has a magnetic state that is 3 meV an atom lower, which isn't used.", "method": "Plane-wave PAW DFT. rev-vdW-DF2 made the structures and vibrations, from starts that learned potentials proposed, and r²SCAN+rVV10, optB88-vdW and RPBE are single points on those structures. optB88-vdW is close kin to rev-vdW-DF2, so their agreement shows little, and RPBE has no dispersion, so it binds large fragments too weakly. A star marks what is adsorbed. Each fragment is alone in its cell on a clean face, where a film that grows is crowded and rough. Energies are electronic, with no zero-point energy unless they say so. The slab is Rh64, with its lowest 32 atoms held, in a cell of 1.01 nm² by 22.5 Å, with a dipole correction. Its k-mesh is 2×2 shifted for structures and 3×3 shifted for energies, which are extrapolated from a Gaussian smearing of 0.2 eV. Each energy had a search for lower electronic states. rev-vdW-DF2's also tested for a magnet, and the other methods have spin only where it found one. Free molecules and solids were relaxed in rev-vdW-DF2 too, in cells and meshes of their own, and each method has one cutoff for them and the slab. Atoms count as bonded within 1.22 times the sum of their covalent radii plus 0.1 Å, and hollows of different stacking aren't told apart. Wavenumbers are with the slab held still, so by the reduced mass the stretch of a bond to one of its atoms is too low, by up to about half where that atom is much the lighter.", "search": "The learned potential PET-MAD relaxed 112 starts, which were made by docking it at random sites. It then tried 96 changes to the lowest. Another learned potential relaxed 144 more starts. DFT relaxed 5 of the proposed structures.", "known_errors": ["Against 9 binding energies of H, O and small molecules on Ru, Rh and Ir, derived from measurements, the mean absolute error was 0.33 eV (29% of the mean size) in rev-vdW-DF2, 0.49 (43%) in r²SCAN+rVV10, 0.33 (29%) in optB88-vdW and 0.29 (25%) in RPBE. In rev-vdW-DF2, all of them were too strong. RPBE's error is mostly that of NH₃ and two alkanes, which it binds too weakly or not at all. In rev-vdW-DF2, 7 differences between them of over 0.2 eV (0.61 on average) were 25% off, and 100% had the right sign. So rev-vdW-DF2 missed our pass mark (0.2 eV and 25%, with differences under 50% off and 85% right in sign). Trends between faces are barely tested. No measured case had a halogen, a precursor or a large ligand, or was on Mo or a compound.", "A random 75 early fragments were searched again, about three times as hard and from another seed. In rev-vdW-DF2 that found a state over 0.1 eV lower (3% of a mean formation energy) in 6 of them, by at most 0.8 eV. The larger ones among them had had about 50 to 65 starts on PET-MAD, where later ones have 112."], "first_starts_that_became_something_else_on_PET-MAD": {"CHCCHCHCCHCHC*": 5, "CHCCHCCHCHCHC*": 3, "cyclo[CCCHCHCCHCHCH]*": 2, "cyclo[C(CHCHCHC)CCHCH]*": 1, "others": 4}, "formation_energy_eV": {"reaction": "8 CH4(g) → CCHCHCHCCHCHC* + 13.5 H2(g)", "rev-vdW-DF2": 7.41, "r²SCAN+rVV10": 8.14, "optB88-vdW": 7.66, "RPBE": 10.43, "range": "3.02 eV, 36% of their mean size (0.73 eV without RPBE)", "signs": "agree"}, "in_rev-vdW-DF2": {"bonded": "C to 3 Rh (×2); C to 1 Rh (×5); C to 2 Rh", "bonds_to_the_slab_Å": {"C1–Rh(s)": [1.96, 1.98, 2.06], "C2–Rh(s)": [2.14], "C4–Rh(s)": [2.2], "C6–Rh(s)": [2.05, 2.14], "C7–Rh(s)": [2.17], "C9–Rh(s)": [2.38], "C11–Rh(s)": [2.16], "C13–Rh(s)": [1.96, 1.98, 2.07]}, "own_bonds_Å": {"C1–C2": 1.43, "C2–C4": 1.5, "C4–C6": 1.43, "C6–C7": 1.45, "C7–C9": 1.42, "C9–C11": 1.46, "C11–C13": 1.42}, "bader_charge_e": -0.84, "bader_charges_e": {"C1": -0.34, "C2": -0.06, "C4": -0.06, "C6": -0.17, "C7": -0.06, "C9": -0.05, "C11": -0.06, "C13": -0.33}, "work_function_eV": {"clean": 5.43, "with_it": 4.49}, "d_band_centre_of_the_bonded_atoms_when_clean_eV": -1.77, "largest_move_of_a_slab_atom_Å": 0.22, "wavenumbers_cm-1": "160 211 247 287 314 363 413 434 435 481 488 505 508 543 572 595 746 766 780 805 840 902 930 988 1053 1135 1149 1154 1171 1281 1309 1327 1380 1409 2968 3002 3010 3040 3073", "poses_and_their_eV_above_it_on_the_structures_mesh": [["C to 3 Rh (×2); C to 1 Rh (×5); C to 2 Rh", 0.0], ["C to 3 Rh (×2); C to 1 Rh (×5); C to 2 Rh", 0.07], ["C to 3 Rh (×2); C to 1 Rh (×4); C to 2 Rh", 0.19], ["C to 3 Rh (×3); C to 1 Rh (×4)", 0.21], ["C to 3 Rh (×3); C to 1 Rh (×4)", 0.23]], "structure_Å": "C1 0.00 0.00 1.24; C2 -0.84 -0.84 2.03; H3 -1.58 -0.42 2.73; C4 -0.49 -2.29 2.13; H5 0.33 -2.56 2.82; C6 -1.42 -3.29 1.74; C7 -1.35 -4.66 2.21; H8 -0.46 -4.98 2.76; C9 -2.52 -5.48 2.31; H10 -2.41 -6.44 2.82; C11 -3.88 -5.00 2.13; H12 -4.67 -5.47 2.73; C13 -4.14 -3.84 1.33; Rh(s) -1.48 -0.69 -0.01; Rh(s) -0.09 1.63 0.13; Rh(s) 1.36 -0.75 0.05; Rh(s) -0.06 -3.03 0.11; Rh(s) -2.76 -3.00 0.21; Rh(s) -1.42 -5.45 0.19; Rh(s) -4.15 -5.45 0.04; Rh(s) -5.48 -3.04 0.15"}, "run_times": ["a search for a fragment's poses with the learned potential PET-MAD (77 atoms): 469 s on 16 vCPUs (AMD EPYC).", "relaxations with a learned potential, and not DFT (77 atoms): 31 s on one shared H100.", "rev-vdW-DF2 relaxation of a slab, 6 runs (64 to 77 atoms): 27 to 133 s each on 16 vCPUs (AMD EPYC).", "rev-vdW-DF2 single point on a slab, with a search for lower electronic states, 3 runs (64 to 77 atoms): 21 to 267 s each on 16 vCPUs (AMD EPYC).", "r²SCAN+rVV10 single point on a slab, with a search for lower electronic states, 2 runs (64 to 77 atoms): 103 to 127 s each on 16 vCPUs (AMD EPYC).", "optB88-vdW single point on a slab, with a search for lower electronic states, 2 runs (64 to 77 atoms): 43 to 56 s each on 16 vCPUs (AMD EPYC).", "RPBE single point on a slab, with a search for lower electronic states, 2 runs (64 to 77 atoms): 26 to 43 s each on 16 vCPUs (AMD EPYC).", "rev-vdW-DF2 force constants of an adsorbate by finite differences in the DFT code, 3 runs (77 atoms): 366 to 471 s each on 16 vCPUs (AMD EPYC)."]}